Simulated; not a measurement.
{"series": "Core levels of the products of the adsorption of BCl3 on bare silicides and aluminides", "what_changes": "the compound", "about": "These values are gathered from the members' own records, and the series may have further members that aren't given here. A pair of members is compared in the methods that have both. The methods disagree on it if two put it in opposite orders, each by more than any stated margin, and it's otherwise too close to tell if one is within that margin. Signs are counted likewise. A percentage is null where the mean size is within the margin. Agreement between methods doesn't show that they're right.", "quantities": [{"quantity": "B 1s binding energy from the Fermi level, in eV", "methods_and_checks": ["Plane-wave PAW DFT in VASP 6.6.1, as the difference of total energies with and without a core hole, corrected on a surface for the hole's periodic images. Each functional takes the same structure, which r²SCAN+rVV10 in our DFT code relaxed, mostly from a learned potential's proposal. Each element's binding energies are tied to one measured line, so the functionals' agreement on their size shows little, and it's their changes between members that test them. The runs have a frozen core, and on our test molecules r²SCAN's 2p shifts of Al, Si, P and S were on average 6 to 7% larger than all-electron PySCF's, by up to 0.6 eV, and some metals' were off by as large a share or more. A small shift whose initial- and final-state parts nearly cancel can be off by a larger one. A member with unlike atoms of an element gives the sort that its note names. Unless the quantity names an element, that atom can be of another element from one member to the next, as the one that binds comes first. Outside metals each face has its own zero, its vacuum level, so a change of binding energy between faces includes that of their potentials, and spectra wouldn't show it as it stands. Members can differ in their site and coverage, and their own records have the known errors."], "members": [{"member": "bare CoSi₂(111), ending in a Si–Co–Si trilayer", "note": "1s of B in BCl2, bonded to 2 Cl, and to Co of the surface; its sort is unchecked against measurements", "r²SCAN": 190.56, "RPBE": 190.84, "PBEsol": 190.84}, {"member": "bare NiSi(010), in the setting Pnma, whose b is the shortest axis", "note": "1s of B in BCl2, bonded to 2 Cl, and to 2 Si of the surface; its sort is unchecked against measurements", "r²SCAN": 189.44, "RPBE": 189.82, "PBEsol": 189.81}, {"member": "bare RuAl(110)", "note": "1s of B in BCl2, bonded to 2 Cl, and to 2 Ru of the surface; its sort is unchecked against measurements", "r²SCAN": 190.58, "RPBE": 190.86, "PBEsol": 190.84}], "agreement": {"margin": 0.1, "all methods": {"on_each_member's_sign": {"agree": 3, "disagree": 0}, "on_each_pair's_order": {"agree": 2, "disagree": 0, "too_close_to_tell": 1}}, "RPBE against r²SCAN": {"on_each_member's_sign": {"agree": 3, "disagree": 0}, "on_each_pair's_order": {"agree": 2, "disagree": 0, "too_close_to_tell": 1}, "mean_difference": 0.313, "mean_absolute_difference_as_percent_of_the_mean_size": 0.2, "mean_absolute_difference_in_changes_between_members_as_percent_of_their_mean_size": 8.8}, "PBEsol against r²SCAN": {"on_each_member's_sign": {"agree": 3, "disagree": 0}, "on_each_pair's_order": {"agree": 2, "disagree": 0, "too_close_to_tell": 1}, "mean_difference": 0.303, "mean_absolute_difference_as_percent_of_the_mean_size": 0.2, "mean_absolute_difference_in_changes_between_members_as_percent_of_their_mean_size": 9.6}}}, {"quantity": "shift from free BCl3's B bonded to 3 Cl, in eV", "methods_and_checks": ["Plane-wave PAW DFT in VASP 6.6.1, as the difference of total energies with and without a core hole, corrected on a surface for the hole's periodic images. Each functional takes the same structure, which r²SCAN+rVV10 in our DFT code relaxed, mostly from a learned potential's proposal. Each element's binding energies are tied to one measured line, so the functionals' agreement on their size shows little, and it's their changes between members that test them. The runs have a frozen core, and on our test molecules r²SCAN's 2p shifts of Al, Si, P and S were on average 6 to 7% larger than all-electron PySCF's, by up to 0.6 eV, and some metals' were off by as large a share or more. A small shift whose initial- and final-state parts nearly cancel can be off by a larger one. A member with unlike atoms of an element gives the sort that its note names. Unless the quantity names an element, that atom can be of another element from one member to the next, as the one that binds comes first. Outside metals each face has its own zero, its vacuum level, so a change of binding energy between faces includes that of their potentials, and spectra wouldn't show it as it stands. Members can differ in their site and coverage, and their own records have the known errors."], "members": [{"member": "bare CoSi₂(111), ending in a Si–Co–Si trilayer", "note": "1s of B in BCl2, bonded to 2 Cl, and to Co of the surface; counted from free BCl3's B bonded to 3 Cl; its sort is unchecked against measurements", "r²SCAN": -4.13, "RPBE": -4.09, "PBEsol": -3.94}, {"member": "bare NiSi(010), in the setting Pnma, whose b is the shortest axis", "note": "1s of B in BCl2, bonded to 2 Cl, and to 2 Si of the surface; counted from free BCl3's B bonded to 3 Cl; its sort is unchecked against measurements", "r²SCAN": -5.82, "RPBE": -5.62, "PBEsol": -5.43}, {"member": "bare RuAl(110)", "note": "1s of B in BCl2, bonded to 2 Cl, and to 2 Ru of the surface; counted from free BCl3's B bonded to 3 Cl; its sort is unchecked against measurements", "r²SCAN": -4.66, "RPBE": -4.54, "PBEsol": -4.34}], "agreement": {"margin": 0.1, "all methods": {"on_each_member's_sign": {"agree": 3, "disagree": 0}, "on_each_pair's_order": {"agree": 3, "disagree": 0}}, "RPBE against r²SCAN": {"on_each_member's_sign": {"agree": 3, "disagree": 0}, "on_each_pair's_order": {"agree": 3, "disagree": 0}, "mean_difference": 0.12, "mean_absolute_difference_as_percent_of_the_mean_size": 2.5, "mean_absolute_difference_in_changes_between_members_as_percent_of_their_mean_size": 9.5}, "PBEsol against r²SCAN": {"on_each_member's_sign": {"agree": 3, "disagree": 0}, "on_each_pair's_order": {"agree": 3, "disagree": 0}, "mean_difference": 0.3, "mean_absolute_difference_as_percent_of_the_mean_size": 6.2, "mean_absolute_difference_in_changes_between_members_as_percent_of_their_mean_size": 11.8}}}, {"quantity": "Cl 2p3/2 binding energy from the Fermi level, in eV", "methods_and_checks": ["Plane-wave PAW DFT in VASP 6.6.1, as the difference of total energies with and without a core hole, corrected on a surface for the hole's periodic images. Each functional takes the same structure, which r²SCAN+rVV10 in our DFT code relaxed, mostly from a learned potential's proposal. Each element's binding energies are tied to one measured line, so the functionals' agreement on their size shows little, and it's their changes between members that test them. The runs have a frozen core, and on our test molecules r²SCAN's 2p shifts of Al, Si, P and S were on average 6 to 7% larger than all-electron PySCF's, by up to 0.6 eV, and some metals' were off by as large a share or more. A small shift whose initial- and final-state parts nearly cancel can be off by a larger one. A member with unlike atoms of an element gives the sort that its note names. Unless the quantity names an element, that atom can be of another element from one member to the next, as the one that binds comes first. Outside metals each face has its own zero, its vacuum level, so a change of binding energy between faces includes that of their potentials, and spectra wouldn't show it as it stands. Members can differ in their site and coverage, and their own records have the known errors."], "members": [{"member": "bare CoSi₂(111), ending in a Si–Co–Si trilayer", "note": "2p3/2 of Cl, bonded to Si and Co of the surface; its sort is unchecked against measurements", "r²SCAN": 198.77, "RPBE": 198.79, "PBEsol": 198.85}, {"member": "bare NiSi(010), in the setting Pnma, whose b is the shortest axis", "note": "2p3/2 of Cl, bonded to Si of the surface; its sort is unchecked against measurements", "r²SCAN": 198.45, "RPBE": 198.47, "PBEsol": 198.49}, {"member": "bare RuAl(110)", "note": "2p3/2 of Cl, bonded to Al and 2 Ru of the surface; its sort is unchecked against measurements", "r²SCAN": 198.86, "RPBE": 198.91, "PBEsol": 198.98}], "agreement": {"margin": 0.1, "all methods": {"on_each_member's_sign": {"agree": 3, "disagree": 0}, "on_each_pair's_order": {"agree": 2, "disagree": 0, "too_close_to_tell": 1}}, "RPBE against r²SCAN": {"on_each_member's_sign": {"agree": 3, "disagree": 0}, "on_each_pair's_order": {"agree": 2, "disagree": 0, "too_close_to_tell": 1}, "mean_difference": 0.03, "mean_absolute_difference_as_percent_of_the_mean_size": 0.0, "mean_absolute_difference_in_changes_between_members_as_percent_of_their_mean_size": 7.3}, "PBEsol against r²SCAN": {"on_each_member's_sign": {"agree": 3, "disagree": 0}, "on_each_pair's_order": {"agree": 2, "disagree": 0, "too_close_to_tell": 1}, "mean_difference": 0.08, "mean_absolute_difference_as_percent_of_the_mean_size": 0.0, "mean_absolute_difference_in_changes_between_members_as_percent_of_their_mean_size": 19.5}}}, {"quantity": "shift from free BCl3's Cl bonded to B, in eV", "methods_and_checks": ["Plane-wave PAW DFT in VASP 6.6.1, as the difference of total energies with and without a core hole, corrected on a surface for the hole's periodic images. Each functional takes the same structure, which r²SCAN+rVV10 in our DFT code relaxed, mostly from a learned potential's proposal. Each element's binding energies are tied to one measured line, so the functionals' agreement on their size shows little, and it's their changes between members that test them. The runs have a frozen core, and on our test molecules r²SCAN's 2p shifts of Al, Si, P and S were on average 6 to 7% larger than all-electron PySCF's, by up to 0.6 eV, and some metals' were off by as large a share or more. A small shift whose initial- and final-state parts nearly cancel can be off by a larger one. A member with unlike atoms of an element gives the sort that its note names. Unless the quantity names an element, that atom can be of another element from one member to the next, as the one that binds comes first. Outside metals each face has its own zero, its vacuum level, so a change of binding energy between faces includes that of their potentials, and spectra wouldn't show it as it stands. Members can differ in their site and coverage, and their own records have the known errors."], "members": [{"member": "bare CoSi₂(111), ending in a Si–Co–Si trilayer", "note": "2p3/2 of Cl, bonded to Si and Co of the surface; counted from free BCl3's Cl bonded to B; its sort is unchecked against measurements", "r²SCAN": -2.82, "RPBE": -2.93, "PBEsol": -2.81}, {"member": "bare NiSi(010), in the setting Pnma, whose b is the shortest axis", "note": "2p3/2 of Cl, bonded to Si of the surface; counted from free BCl3's Cl bonded to B; its sort is unchecked against measurements", "r²SCAN": -3.71, "RPBE": -3.77, "PBEsol": -3.64}, {"member": "bare RuAl(110)", "note": "2p3/2 of Cl, bonded to Al and 2 Ru of the surface; counted from free BCl3's Cl bonded to B; its sort is unchecked against measurements", "r²SCAN": -3.27, "RPBE": -3.29, "PBEsol": -3.09}], "agreement": {"margin": 0.1, "all methods": {"on_each_member's_sign": {"agree": 3, "disagree": 0}, "on_each_pair's_order": {"agree": 3, "disagree": 0}}, "RPBE against r²SCAN": {"on_each_member's_sign": {"agree": 3, "disagree": 0}, "on_each_pair's_order": {"agree": 3, "disagree": 0}, "mean_difference": -0.0633, "mean_absolute_difference_as_percent_of_the_mean_size": 1.9, "mean_absolute_difference_in_changes_between_members_as_percent_of_their_mean_size": 10.1}, "PBEsol against r²SCAN": {"on_each_member's_sign": {"agree": 3, "disagree": 0}, "on_each_pair's_order": {"agree": 3, "disagree": 0}, "mean_difference": 0.0867, "mean_absolute_difference_as_percent_of_the_mean_size": 2.7, "mean_absolute_difference_in_changes_between_members_as_percent_of_their_mean_size": 19.1}}}, {"quantity": "shift from the substrate's own line, of a surface atom that the species has changed, in eV", "methods_and_checks": ["Plane-wave PAW DFT in VASP 6.6.1, as the difference of total energies with and without a core hole, corrected on a surface for the hole's periodic images. Each functional takes the same structure, which r²SCAN+rVV10 in our DFT code relaxed, mostly from a learned potential's proposal. Each element's binding energies are tied to one measured line, so the functionals' agreement on their size shows little, and it's their changes between members that test them. The runs have a frozen core, and on our test molecules r²SCAN's 2p shifts of Al, Si, P and S were on average 6 to 7% larger than all-electron PySCF's, by up to 0.6 eV, and some metals' were off by as large a share or more. A small shift whose initial- and final-state parts nearly cancel can be off by a larger one. A member with unlike atoms of an element gives the sort that its note names. Unless the quantity names an element, that atom can be of another element from one member to the next, as the one that binds comes first. Outside metals each face has its own zero, its vacuum level, so a change of binding energy between faces includes that of their potentials, and spectra wouldn't show it as it stands. Members can differ in their site and coverage, and their own records have the known errors."], "members": [{"member": "bare CoSi₂(111), ending in a Si–Co–Si trilayer", "note": "2p3/2 of surface Co bonded to 7 Si, and to B of the species; its sort is unchecked against measurements", "r²SCAN": 0.31, "RPBE": 0.27, "PBEsol": 0.26}, {"member": "bare NiSi(010), in the setting Pnma, whose b is the shortest axis", "note": "2p3/2 of surface Ni bonded to 4 Si, and to Cl of the species; its sort is unchecked against measurements", "r²SCAN": -0.98, "RPBE": -0.96, "PBEsol": -0.94}, {"member": "bare RuAl(110)", "note": "3d5/2 of surface Ru bonded to 6 Al and 4 Ru, and to B and Cl of the species; its sort is unchecked against measurements", "r²SCAN": 0.26, "RPBE": 0.25, "PBEsol": 0.25}], "agreement": {"margin": 0.1, "all methods": {"on_each_member's_sign": {"agree": 3, "disagree": 0}, "on_each_pair's_order": {"agree": 2, "disagree": 0, "too_close_to_tell": 1}}, "RPBE against r²SCAN": {"on_each_member's_sign": {"agree": 3, "disagree": 0}, "on_each_pair's_order": {"agree": 2, "disagree": 0, "too_close_to_tell": 1}, "mean_difference": -0.01, "mean_absolute_difference_as_percent_of_the_mean_size": 4.5, "mean_absolute_difference_in_changes_between_members_as_percent_of_their_mean_size": 4.7}, "PBEsol against r²SCAN": {"on_each_member's_sign": {"agree": 3, "disagree": 0}, "on_each_pair's_order": {"agree": 2, "disagree": 0, "too_close_to_tell": 1}, "mean_difference": -0.00667, "mean_absolute_difference_as_percent_of_the_mean_size": 6.5, "mean_absolute_difference_in_changes_between_members_as_percent_of_their_mean_size": 7.0}}}]}